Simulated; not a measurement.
{"formula": "Ba2ZnAs2", "space_group": "P2_1/c", "property": "Bader charges", "method": {"name": "r²SCAN+rVV10, with Bader's analysis of the density", "program": "our DFT code", "known_error": "In our tests on over 100 crystals, our DFT code's and VASP's mean charges of an element differed by 0.01 e in the median, and by about 0.3 e at most, in perchlorates, where our DFT code's match a calculation with all the electrons."}, "notes": ["A Bader charge is not an oxidation state: in a salt it's usually smaller, and in an alloy it also counts how the atoms share the space.", "Our own script averages the atoms' charges, and gives any maximum of the density on a bond between two like atoms of a non-metal or metalloid to those atoms."], "caution": "The crystal's structure or ground state is in some doubt; see the notes after the results.", "structure": {"cell": {"a": 8.93, "b": 9.579, "c": 7.792, "beta": 106.78}, "sites": [["Ba", "4e", 0.0193, 0.1482, 0.2726], ["Ba", "4e", 0.4655, 0.6603, 0.0991], ["Zn", "4e", 0.2877, 0.0356, 0.9626], ["As", "4e", 0.2357, 0.6028, 0.6799], ["As", "4e", 0.2593, 0.1133, 0.6747]], "relaxed_in": "r²SCAN+rVV10", "starting_structure": "a calculated one from the Open Quantum Materials Database"}, "values": {"mean_charges_e": {"Ba": 1.33, "Zn": 0.17, "As": -1.42}, "mean_basin_volumes_Å3": {"Ba": 29.1, "Zn": 22.7, "As": 39.3}}, "ground_state": {"method": "r²SCAN+rVV10", "program": "our DFT code", "energy_above_hull_meV_per_atom": 106, "magnetic_order": "none"}, "notes_on_the_results": {"notes": ["The remaining notes are on the crystal's structure and ground state.", "Started from a learned potential's guess instead, DFT relaxes the crystal into another form, with space group Pnma and 30.91 Å³ per atom, which is 94 meV per atom lower.", "The crystal lies 106 meV per atom above another structure of this formula, a measured one (COD 4315625) in space group Ibam.", "At its size, the gap in r²SCAN+rVV10 is typically 20 to 40% too narrow, by our tests, and can be under half the real one."]}, "run_times": {"this_property": ["Our DFT code, r²SCAN+rVV10 single point with Bader charges (20 atoms, 72 k-points): 48 s on 16 vCPUs (Intel Xeon)."]}}